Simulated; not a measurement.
{"formula": "Pb2Al2Si2O9", "space_group": "Pbcn", "property": "band gap", "method": {"name": "HSE06, without phonons or spin–orbit coupling, but for the values that name the coupling", "program": "dft", "known_error": "In our tests on 56 compounds of Tl, Pb or Bi, HSE06 without spin–orbit coupling missed the measured gap by 0.5 eV on average, and was usually too wide."}, "notes": ["The change that spin–orbit coupling makes to the gap is from HSE06 made self-consistent with it.", "HSE06's band edges weren't searched for again with the coupling, so its gap with that may really be narrower.", "In our tests on 16 gaps under 4 eV, HSE06 with the coupling was 0.2 eV narrower than measured on average, and it can be 1 eV narrower in an ionic crystal.", "Coordinates of k are in the reciprocal axes of the conventional cell."], "caution": "The crystal's structure or ground state is in some doubt; see the notes after the results.", "structure": {"cell": {"a": 6.918, "b": 10.707, "c": 9.751}, "sites": [["Pb", "8d", 0.0536, 0.3043, 0.0491], ["Al", "4a", 0, 0, 0], ["Al", "4c", 0, 0.8537, 0.25], ["Si", "8d", 0.2168, 0.4116, 0.7484], ["O", "4c", 0, 0.5235, 0.25], ["O", "8d", 0.1088, 0.1415, 0.5772], ["O", "8d", 0.152, 0.007, 0.8365], ["O", "8d", 0.1846, 0.2736, 0.8161], ["O", "8d", 0.192, 0.1058, 0.096]], "relaxed_in": "r²SCAN", "starting_structure": "a measured one from the Crystallography Open Database"}, "values": {"band_gap_eV": 3.87, "gap_type": "direct", "valence_top_at": "Γ", "conduction_bottom_at": "Γ", "least_direct_gap_eV": 3.87, "band_gap_with_spin_orbit_eV": 3.69, "least_direct_gap_with_spin_orbit_eV": 3.69}, "ground_state": {"method": "r²SCAN", "program": "dft", "energy_above_hull_meV_per_atom": 0, "band_gap_eV": 3.14, "band_gap_with_spin_orbit_eV": 2.97, "magnetic_order": "none"}, "notes_on_the_results": {"notes": ["The valence bands are as high at a point near k = (0.2, 0, 0), to within 0.01 eV.", "The remaining notes are on the crystal's structure and ground state.", "The ground state's band edges weren't searched for again with spin–orbit coupling, so its gap with that may be too wide."]}, "run_times": {"this_property": ["HSE06 single point with band energies, 2 runs (60 atoms): 31 s (8 k-points, bands at 1 k-point) and 49 s (12 k-points, bands at 7 k-points) on 32 vCPUs (AMD EPYC).", "HSE06+SOC single point with band energies (60 atoms, 8 k-points, bands at 1 k-point): 3.2 min on 32 vCPUs (AMD EPYC).", "Together these used 2.4 vCPU-hours."]}}